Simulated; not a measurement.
{"property": "migration barrier, by several methods", "host": "SnO2", "host_structure": "rutile", "defect": "interstitial Mg", "charge": 2, "unpaired_electrons": 0, "definition": "The highest point of the lowest path that was found on which the guest can travel without end in at least one direction, counted from the defect's lowest form (a form is a relaxed local minimum), at a fixed charge and spin. As for diffusion in equilibrium, the path needn't pass through that form, though a guest that starts there has to get out of it first. The guest may take a host atom's site while that atom stays beside it (within 3.3 Å for the lowest form, unless the path has a lower one, and about 4.7 Å on the way, or 0.3 Å more in the larger cell). It leaves out the energy to form the defect, and any trapping at others. That path is r²SCAN's, for travel along [0 0 1]. Only this charge was tried. It needn't be the stable one at a given Fermi level.", "in_every_method": "The structures are r²SCAN's, in fixed supercells on the host's r²SCAN lattice, and the other methods' values are at those. A method shares the doubts of those that it builds on. There is no zero-point, thermal or spin–orbit term, and the two functionals have no added dispersion term. The values are for supercells with no spin polarisation, and a state with opposite moments on two parts of the defect can be lower. A charged cell has a uniform background, and no correction, which would nearly cancel in a barrier.", "check_against_measurements": "The only measured barriers of interstitials in oxides were of H, Li and He in TiO₂, SnO₂ and In₂O₃. The methods agreed far better with each other than with those. The search can miss a lower form or path, which no later method would mend, and a measured barrier can include trapping or be along a harder direction.", "methods": [{"method": "r²SCAN", "program": "dft", "how": "Plane-wave PAW DFT, on the host's r²SCAN lattice, with the supercell fixed and all atoms free. Forms were relaxed from many starts and joined by climbing-image elastic bands, in r²SCAN at 420 eV, in 72 sites with one mean-value k-point. The search then went on from its low forms and hops in 270 sites with one mean-value k-point. In all it took 54 relaxations and 25 bands in r²SCAN. r²SCAN's barrier is from single points on the deciding structures, at 520 eV with 2×2×2 k-points. Those runs were made earlier, and aren't among the times below.", "known_error": "It missed 5 measured barriers in oxides by 0.42 eV on average (at worst 1.16 too low).", "barrier_eV": 0.32}, {"method": "HSE06", "program": "dft", "how": "r²SCAN's value, plus the change from r²SCAN to HSE06 in self-consistent single points, in 72 sites at 520 eV with one mean-value k-point.", "known_error": "It missed 5 measured barriers in oxides by 0.44 eV on average (at worst 1.17 too low).", "barrier_eV": 0.28}, {"method": "RPA+ on r²SCAN's orbitals", "program": "dft", "how": "r²SCAN's value, plus the change from r²SCAN to exact exchange with random-phase correlation and a local short-range correction, evaluated once on r²SCAN's orbitals. That is for the whole cell of 72 sites at 500 eV, without the cores' correlation, at the one k-point (½, ½, 0).", "known_error": "It missed 5 measured barriers in oxides by 0.47 eV on average (at worst 1.16 too low). Another k-point moved its change by up to 0.24 eV in a test with a small gap, and by 0.03 or less in four others.", "barrier_eV": 0.3, "each_run_with_its_scf": ["15.2 minutes on 32 vCPUs, with 19 GiB", "14.2 minutes on 32 vCPUs, with 19 GiB"]}, {"method": "RPA+ on HSE06's orbitals", "program": "dft", "how": "HSE06's value, plus the change from HSE06 to exact exchange with random-phase correlation and a local short-range correction, evaluated once on HSE06's orbitals. That is for the whole cell of 72 sites at 500 eV, without the cores' correlation, at the one k-point (½, ½, 0).", "known_error": "It missed 5 measured barriers in oxides by 0.47 eV on average (at worst 1.16 too low). Other k-points moved its change by up to 0.05 eV in five hops in Si and Ge.", "barrier_eV": 0.29, "each_run_with_its_scf": ["18.1 minutes on 32 vCPUs, with 28 GiB", "19.6 minutes on 32 vCPUs, with 28 GiB"]}, {"method": "CCSD(T) embedded in RPA+", "program": "dft", "how": "The value in RPA+ on HSE06's orbitals, plus the change when coupled cluster with singles, doubles and perturbative triples replaces it for 56 electrons on and around 1 Mg and 6 O, in the same cell and at the same k-point. It keeps about 8 to 11 virtual natural orbitals for each occupied one, with an MP2 correction for more. The rest of the crystal stays in RPA+.", "known_error": "It missed 5 measured barriers in oxides by 0.46 eV on average (at worst 1.13 too low). A larger region or more virtual orbitals moved it by up to 0.03 eV in five simple closed-shell hops.", "barrier_eV": 0.29, "each_run_with_its_scf_and_rpa": ["48.0 minutes on 32 vCPUs, with 35 GiB", "44.4 minutes on 32 vCPUs, with 34 GiB"]}], "warnings_in_those_runs": {"correlation_precision": "With these settings, the correlated method runs partly below double precision."}, "structures": {"about": "r²SCAN's places in the smaller cell, in Å, of the atoms near the change, at the minimum and then at the saddle, where like atoms are paired by nearness. The saddle needn't lie beside the minimum, so the arrows needn't show a single hop, and an atom's periodic image may be nearer to the guest than the place that is shown. A star marks CCSD(T)'s region.", "unit_cell_ang": [[4.76, 0.0, 0.0], [0.0, 4.76, 0.0], [0.0, 0.0, 3.2]], "supercell_ang": [[9.52, 0.0, 0.0], [0.0, 9.52, 0.0], [4.76, 4.76, 9.601]], "atoms": ["Mg* 0.00 0.00 0.00 → 0.00 0.00 0.80", "O* -1.05 -1.58 0.00 → -0.96 -1.48 0.06", "O* 1.05 1.58 0.00 → 0.95 1.48 0.06", "O* 1.34 -0.80 1.45 → 1.47 -0.95 1.53", "O* -1.34 0.80 1.44 → -1.48 0.95 1.53", "O* -1.34 0.80 -1.45 → -1.45 0.86 -1.51", "O* 1.34 -0.80 -1.45 → 1.44 -0.86 -1.51", "Sn -2.66 -0.08 0.00 → -2.62 -0.04 -0.04", "Sn 2.66 0.08 0.00 → 2.61 0.05 -0.04", "Sn 0.01 -2.48 1.62 → 0.04 -2.62 1.64", "Sn 0.00 2.48 1.62 → -0.05 2.62 1.64", "O -0.91 -1.49 3.18 → -0.87 -1.44 3.11", "O 0.92 1.49 3.18 → 0.86 1.44 3.11", "Sn 0.01 -2.48 -1.63 → 0.00 -2.38 -1.61", "Sn 0.00 2.48 -1.63 → -0.01 2.38 -1.61"]}, "run_times": ["r²SCAN single point, in the DFT code, 2 runs (73 atoms): 6 to 7 s each on 16 vCPUs (AMD EPYC).", "HSE06 single point, in the DFT code, 2 runs (73 atoms): 45 to 51 s each on 16 vCPUs (AMD EPYC).", "RPA+ single point on r²SCAN's orbitals, in the DFT code, 2 runs (73 atoms): 856 to 911 s each on 32 vCPUs (AMD EPYC).", "RPA+ single point on HSE06's orbitals, in the DFT code, 2 runs (73 atoms): 1,088 to 1,179 s each on 32 vCPUs (AMD EPYC).", "CCSD(T) within RPA+ single point on HSE06's orbitals, in the DFT code, 2 runs (73 atoms): 2,666 to 2,885 s each on 32 vCPUs (AMD EPYC)."]}